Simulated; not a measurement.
{"material": "bilayer YSe₃", "family": "van der Waals bilayers", "design": {"layer": "YSe3"}, "joint": "bilayer YSe₃", "method": "Two layers in vacuum, at 0 K, with their atoms and lattice relaxed in r²SCAN+rVV10 (PAW, 500 eV, and 700 eV for the lattice). They are also pressed up to 1.2 Å closer and relaxed again, and the lower minimum is kept. Stiffnesses are those between the layers' centres of mass, with each plane of atoms free to move as a whole, and that for shear is the mean of two directions. The parted layers keep the joint's lattice. Where a crystal has two unlike gaps that alternate, only one is calculated. Band gaps are found on a k-mesh, where any spin–orbit shift is r²SCAN's, and any shift to HSE06 is interpolated from a mesh that may be coarser. Energies and forces have no spin–orbit coupling or dipole correction. No other stacking, magnetic order or charge-density wave is sought.", "check_against_measurements": {"summary": "Against the shear modes of few-layer graphene, hBN and 18 stacks of chalcogenides, measured by Raman scattering or pump and probe, the mean shear stiffness was 38% off in a change between two of them, and it met the check's bar only without Bi₂Te₃ (Zhao et al., 2014), which had been set aside beforehand. It was too low in every case, and by 26 to 62% in the tellurides, among them MnBi₂Te₄ (Bartram et al., 2022), the only magnet or ternary, and one crystal's softer direction was threefold off (Froehlicher et al., 2017). Against breathing modes the normal stiffness was too low in 17 of 20 crystals, and most of its error is from Bi₂Te₃ and MnBi₂Te₄, whose measurements others contradict. The gap was 0.15 Å wider on average than 26 bulk crystals' (Crystallography Open Database), or 0.08 Å without the four whose outermost atoms are pnictogens. The work of separation missed its bar, and at 0.19 J/m² off in a change did no better than predicting none.", "properties": {"shear stiffness": {"bar": "met", "least_change_taken_as_resolved": "40%"}, "normal stiffness": {"bar": "missed, with an error in a change of 76% on all 20 crystals, against a bar of 28%, and 104% for predicting no change", "least_change_taken_as_resolved": "80%"}, "gap between the layers": {"bar": "missed, with an error in a change of 0.33 Å, against a bar of 0.15, and 0.64 for predicting no change", "least_change_taken_as_resolved": "0.35 Å"}}, "failed": {"work of separation": "an error in a change of 0.19 J/m², against a bar of 0.10 and 0.19 for predicting no change"}}, "start": "The layers began as they lie in a library's structure of the crystal, which a learned potential had relaxed. The library doesn't list that structure as measured. Their gap began at 4.17 Å. Once relaxed, they were pressed 1.2 Å closer and relaxed again, which led to the same energy, within 0.002 J/m².", "spins": "The calculation has no spin polarisation.", "k_mesh": [14, 14], "values": {"normal_stiffness_GPa_per_nm": 62.4, "breathing_mode_per_cm": 22.0, "breathing_mode_share_of_rigid_motion": 0.98, "shear_stiffness_GPa_per_nm": 14.5, "shear_modes_per_cm": [10.7, 10.7], "gap_between_outermost_nuclei_angstrom": 3.533, "nearest_atoms": "Se–Se", "nearest_distance_angstrom": 4.04, "work_of_separation_J_per_m2": 0.368, "rigid_pull_angstrom_and_J_per_m2": [[-0.361, 0.0763], [-0.181, 0.0157], [-0.001, 0.0], [0.179, 0.0104], [0.359, 0.0346], [0.539, 0.065], [0.719, 0.0969], [0.899, 0.1276], [1.079, 0.1557]], "one_layer_as_it_lies_in_the_joint": {"method": "r²SCAN+rVV10 without spin–orbit coupling", "band_gap_eV": 0}, "bilayer": {"method": "r²SCAN+rVV10 without spin–orbit coupling", "band_gap_eV": 0}}, "structure_before_relaxing": {"lattice_angstrom": [[3.9469, 0.0, 0.0], [0.0, 3.95, 0.0], [0.0, 0.0, 37.8]], "symbols": ["Y", "Se", "Se", "Y", "Se", "Se", "Se", "Se", "Y", "Se", "Se", "Y", "Se", "Se", "Se", "Se"], "positions_angstrom": [[1.973, 0.987, 14.464], [1.973, 2.962, 16.812], [1.973, 0.987, 11.429], [0.0, 2.962, 10.551], [0.0, 0.987, 16.814], [0.0, 2.962, 13.586], [0.0, 0.987, 8.203], [1.973, 2.962, 8.201], [0.0, 0.987, 27.249], [0.0, 2.962, 29.597], [0.0, 0.987, 24.214], [1.973, 2.962, 23.336], [1.973, 0.987, 29.599], [1.973, 2.962, 26.371], [1.973, 0.987, 20.988], [0.0, 2.962, 20.986]], "layer": [0, 0, 0, 0, 0, 0, 0, 0, 1, 1, 1, 1, 1, 1, 1, 1]}, "structure": {"lattice_angstrom": [[3.898, 0.0, 0.0], [0.0, 3.8985, 0.0], [0.0, 0.0, 37.8]], "symbols": ["Y", "Se", "Se", "Y", "Se", "Se", "Se", "Se", "Y", "Se", "Se", "Y", "Se", "Se", "Se", "Se"], "positions_angstrom": [[1.949, 0.975, 14.761], [1.949, 2.924, 17.134], [1.949, 0.975, 11.737], [0.0, 2.924, 10.883], [0.0, 0.975, 17.133], [0.0, 2.924, 13.903], [0.0, 0.975, 8.509], [1.949, 2.924, 8.509], [0.0, 0.975, 26.918], [0.0, 2.924, 29.292], [0.0, 0.975, 23.898], [1.949, 2.924, 23.04], [1.949, 0.975, 29.292], [1.949, 2.924, 26.064], [1.949, 0.975, 20.667], [0.0, 2.924, 20.668]], "layer": [0, 0, 0, 0, 0, 0, 0, 0, 1, 1, 1, 1, 1, 1, 1, 1]}, "run_times": ["r²SCAN+rVV10 relaxation of the lattice in the DFT code, 2 runs (16 atoms): 402 to 421 s each on 16 vCPUs (AMD EPYC, Intel Xeon).", "r²SCAN+rVV10 relaxation, 3 runs (8 to 16 atoms): 28 to 68 s each on 16 vCPUs (AMD EPYC, Intel Xeon).", "r²SCAN+rVV10 single points, 9 runs (16 atoms): 152 to 536 s each on 16 vCPUs (AMD EPYC, Intel Xeon).", "r²SCAN+rVV10 band edges, 2 runs (8 to 16 atoms): 17 s each on 16 vCPUs (AMD EPYC)."]}